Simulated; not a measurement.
{"formula": "La2Pd2Zn", "space_group": "P4/mbm", "property": "plasma frequency and Fermi velocity", "method": {"name": "r²SCAN", "program": "The DFT code and BoltzTraP2 26.3.1", "known_error": "In our tests on 28 metals, its plasma frequencies missed the measured ones by 13% in the median and were mostly too high, most of all in the magnets Fe and FeSn, at 1.7 and 2.6 times the measured."}, "notes": ["BoltzTraP2 interpolated the bands from 236 irreducible k-points. The sums over the Fermi surface are at 300 K, without spin–orbit coupling. The plasma frequency is Drude's, unscreened. All electrons are taken to have one mean free path λ, which isn't calculated. Correlations that make electrons heavier are left out."], "values": {"plasma_frequency_eV": 3.57, "rms_fermi_velocity_1e5_m_per_s": 4.46, "resistivity_times_mean_free_path_1e-16_ohm_m2": 18.3, "lowest_plasma_frequency_eV": 3.41, "highest_plasma_frequency_eV": 3.86, "resistivity_times_mean_free_path_along_best_axis_1e-16_ohm_m2": 14.3, "resistivity_times_mean_free_path_along_worst_axis_1e-16_ohm_m2": 21.2}, "structure": {"cell": {"a": 7.692, "c": 4.01}, "sites": [["La", "4g", 0.1784, 0.6784, 0], ["Pd", "4h", 0.3711, 0.8711, 0.5], ["Zn", "2b", 0, 0, 0.5]], "relaxed_in": "r²SCAN", "starting_structure": "a calculated one from the Open Quantum Materials Database"}, "ground_state": {"method": "r²SCAN", "program": "dft", "energy_above_hull_meV_per_atom": 42, "magnetic_order": "none"}, "notes_on_the_results": {"notes": ["The plasma frequency is 3.41 eV in the ab plane and 3.86 along c, with a root mean square of 3.57. On their own k-mesh, these sums have 0.58 states per eV and atom at the Fermi level.", "The resistivity times λ is 21.2 × 10⁻¹⁶ Ω m² in the ab plane and 14.3 along c, with a harmonic mean of 18.3."]}, "run_times": {"this_property": ["r²SCAN single point with band energies (10 atoms, 180 k-points, bands at 42 k-points): 26 s on 4 vCPUs (AMD EPYC).", "r²SCAN single point with band energies, 4 runs (10 atoms, 180 k-points): from 9 s (bands at 236 k-points) to 22 s (bands at 320 k-points) on 16 vCPUs (AMD EPYC), summing to 64 s.", "BoltzTraP2, band interpolation and Boltzmann transport, 3 runs (10 atoms, 8 bands): from 4 s (42 irreducible k-points) to 5 s (236 irreducible k-points) on 4 vCPUs (AMD EPYC), summing to 14 s.", "Together these used 20 vCPU-minutes."]}}